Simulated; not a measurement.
{"formula": "LaZn2Ga2", "space_group": "I4/mmm", "property": "plasma frequency and Fermi velocity", "method": {"name": "r²SCAN", "program": "The DFT code and BoltzTraP2 26.3.1", "known_error": "In our tests on 28 metals, its plasma frequencies missed the measured ones by 13% in the median and were mostly too high, most of all in the magnets Fe and FeSn, at 1.7 and 2.6 times the measured."}, "notes": ["BoltzTraP2 interpolated the bands from 180 irreducible k-points. The sums over the Fermi surface are at 300 K, without spin–orbit coupling. The plasma frequency is Drude's, unscreened. All electrons are taken to have one mean free path λ, which isn't calculated. Correlations that make electrons heavier are left out."], "structure": {"cell": {"a": 4.284, "c": 10.613}, "sites": [["La", "2a", 0, 0, 0], ["Zn", "4d", 0, 0.5, 0.25], ["Ga", "4e", 0, 0, 0.3818]], "relaxed_in": "r²SCAN", "starting_structure": "a calculated one from the Alexandria database"}, "values": {"plasma_frequency_eV": 5.06, "rms_fermi_velocity_1e5_m_per_s": 8.55, "resistivity_times_mean_free_path_1e-16_ohm_m2": 17.1, "lowest_plasma_frequency_eV": 4.85, "highest_plasma_frequency_eV": 5.15, "resistivity_times_mean_free_path_along_best_axis_1e-16_ohm_m2": 16.6, "resistivity_times_mean_free_path_along_worst_axis_1e-16_ohm_m2": 17.3}, "ground_state": {"method": "r²SCAN", "program": "dft", "energy_above_hull_meV_per_atom": 0, "magnetic_order": "none"}, "notes_on_the_results": {"notes": ["The plasma frequency is 5.15 eV in the ab plane and 4.85 along c, with a root mean square of 5.06. On their own k-mesh, these sums have 0.26 states per eV and atom at the Fermi level.", "The resistivity times λ is 17.3 × 10⁻¹⁶ Ω m² in the ab plane and 16.6 along c, with a harmonic mean of 17.1."]}, "run_times": {"this_property": ["r²SCAN single point with band energies, 3 runs (5 atoms, 512 k-points): from 11 s (bands at 89 k-points) to 21 s (bands at 320 k-points) on 4 vCPUs (Intel Xeon), summing to 46 s.", "BoltzTraP2, band interpolation and Boltzmann transport, 2 runs (5 atoms, 3 bands): 8 s (89 irreducible k-points) and 8 s (180 irreducible k-points) on 4 vCPUs (AMD EPYC).", "Together these used 4.1 vCPU-minutes."]}}